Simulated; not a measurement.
{"formula": "CeAl2CmO6", "space_group": "Imm2", "property": "magnetic ordering temperature, exchange couplings and magnons", "method": {"name": "r²SCAN+U (U = 1 eV on Ce) fit to collinear orders' energies, with a classical Monte Carlo", "program": "The DFT code and UppASD 6.0.2", "known_error": "Our tests had too few crystals with such spins to give its error."}, "notes": ["Because of the f moments of Ce and Cm, none of the figures below is given as a value.", "The couplings are from the energies of collinear orders, with the relaxed crystal held. 21 runs were made, in cells of up to 20 atoms. The k-meshes have 48 to 108 points.", "The Curie–Weiss temperature is much rougher than an ordering temperature, and can have the wrong sign where couplings compete.", "With a U the couplings and magnons may still be too strong. Classical spins order too low, which can hide that in the temperature.", "The remaining notes are on the crystal's structure and ground state.", "Nearly all the compounds of Cm from which the hull is built are copies of like elements' compounds, so a missing competing phase is likelier than usual.", "An order of f orbitals can distort a crystal far more here than it really does.", "In our tests on UO₂, CeO₂ and CeF₃, the gap in r²SCAN+U was about 1 to 3 eV too narrow (against the measured gaps in Chen and Kaltsoyannis, J. Phys. Chem. C 126, 11426, 2022; Lukens et al., Chemical Science, 2023; and Itoh et al., Journal of Luminescence, 2009).", "r²SCAN+U can choose the wrong magnetic order, or give one to a crystal that really has none."], "structure": {"cell": {"a": 5.317, "b": 7.512, "c": 5.343}, "sites": [["Ce", "2a", 0, 0, 0], ["Al", "4d", 0, 0.2501, 0.4987], ["Cm", "2b", 0, 0.5, 0.992], ["O", "2a", 0, 0, 0.5535], ["O", "2b", 0, 0.5, 0.4375], ["O", "8e", 0.2472, 0.2807, 0.7522]], "relaxed_in": "r²SCAN+U (U = 1 eV on Ce)", "starting_structure": "a guess, made by putting other elements into another crystal's structure, with its cell estimated from like compounds, by learned potentials and a fit to DFT's volumes"}, "values": {"curie_temperature_K": null}, "ground_state": {"method": "r²SCAN+U", "program": "dft", "energy_above_hull_meV_per_atom": 2, "magnetic_order": "ferrimagnetic"}, "notes_on_the_results": {"notes": ["They are fitted to E = −Σ J e·e over pairs of unit vectors, so a positive J favours parallel spins. There are 12 couplings, out to 7.5 Å, which take in those of longer bonds. Of the couplings, 1 is too small to tell from none, and taken as none. The fit has no separate term for 2 bonds within that reach, the shortest at 6.51 Å, so their couplings are either missing or taken in by others. The fit misses the energies by 0.00 meV per spin, where those energies span 1.9 meV per spin. The spins are Ce 1.0 and Cm 7.0 μB, by the orders' net moments. Spin–orbit coupling is left out, and the functional describes the f moments of Ce and Cm badly, so what follows may be far from the truth.", "The chief couplings in meV, each with the first atom's number of such neighbours and how their spins lie: Ce–Cm −0.37 (2 at 3.75 Å, opposed), −0.31 (2 at 3.75 Å, opposed), −0.26 (2 at 3.80 Å, opposed), 0.00 (1 at 6.49 Å, opposed), 0.00 (1 at 6.51 Å, opposed); Ce–Ce +0.02 (2 at 5.32 Å, parallel), −0.01 (8 at 5.32 Å, parallel), −0.02 (2 at 5.34 Å, parallel); Cm–Cm +0.06 (2 at 5.32 Å, parallel), +0.04 (8 at 5.32 Å, parallel), +0.07 (2 at 5.34 Å, parallel), +0.02 (2 at 7.51 Å, parallel).", "All of one atom's couplings add up to: Ce +1.82, Cm +2.46 meV. In such a sum each counts as positive where it favours this order. In the model, parallel spins lie 1.9 meV per spin above this order, with the structure held.", "In the model this order is stable against every small turn, so no spiral, canting or other order lies lower.", "In a classical Monte Carlo (UppASD) it orders at 6.4 K, against 8.4 K in mean field. The Curie–Weiss temperature is +0.19 K for these classical spins. In a ferrimagnet the Curie–Weiss temperature describes only the susceptibility far above the transition, and says little about the transition itself.", "Magnons, by UppASD's linear spin-wave theory without anisotropy: their band is 3.8 meV wide, and the stiffness D of ħω = Dq² is 3.8 meV Å². That is an exchange stiffness A of 0.09 pJ/m.", "With the same couplings, quantum spins that all had one S would have mean-field and Curie–Weiss temperatures (S + 1)/S times as large as these classical ones. But the model's moments differ in size, and if the real spins do too, no such factor holds.", "The remaining notes are on the crystal's structure and ground state.", "The crystal's relaxation began in space group Cm with 10 atoms in the primitive cell, and ended within 0.03 Å of the higher symmetry of space group Imm2."]}, "run_times": {"this_property": ["r²SCAN+U single point, 2 runs (10 atoms, 108 k-points, spin-polarised): 2.7 to 3.1 min each on 4 vCPUs (Intel Xeon).", "r²SCAN+U single point, 19 runs (20 atoms, spin-polarised): from 28 s (48 k-points) to 1.9 min (60 k-points) on 16 vCPUs, summing to 25 min.", "UppASD, classical Heisenberg Monte Carlo temperature scan with the model's ground state and spin waves (2 spins and 21 couplings per cell, supercells of some thousands of spins): 15 s on 16 vCPUs (AMD EPYC).", "Together these used 7.2 vCPU-hours."]}}